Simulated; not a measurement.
{"formula": "Ba2La3Cu2CmO10", "space_group": "Amm2", "property": "band gap", "method": {"name": "HSE06, without phonons or spin–orbit coupling, but for the values that name the coupling", "program": "dft", "known_error": "We have no test on such magnets, and in our tests on four magnetic dioxides of actinides HSE06 missed the measured gap by 0.3 eV on average."}, "notes": ["The least direct gap is taken within one spin.", "HSE06's band edges were sought on its k-mesh, at points where the ground state's bands lie at or near their edges, and where its own levels pointed to a narrower gap. So a place that symmetry doesn't fix is usually taken from those bands, and is only rough.", "Excitations within a partly filled d shell can absorb light far below this gap.", "That is with the moments along c, and is only an estimate, since a magnet's band edges may be other states in the two methods.", "Coordinates of k are in the reciprocal axes of the conventional cell.", "The remaining notes are on the crystal's structure and ground state.", "Nearly all the compounds of Cm from which the hull is built are copies of like elements' compounds, so a missing competing phase is likelier than usual.", "r²SCAN binds monovalent Cu in oxides too weakly against divalent Cu and the metal, by about 0.1 eV for each Cu atom in our test against measurement. So it makes Cu₂O unstable against CuO and Cu, though the real one is stable.", "r²SCAN can choose the wrong magnetic order, or give one to a crystal that really has none."], "caution": "The crystal's structure or ground state is in some doubt; see the notes after the results.", "structure": {"cell": {"a": 5.849, "b": 9.643, "c": 9.588}, "sites": [["Ba", "4d", 0, 0.2478, 0], ["La", "2b", 0.5, 0, 0.4203], ["La", "4e", 0.5, 0.1743, 0.7479], ["Cu", "2a", 0, 0, 0.2448], ["Cu", "2a", 0, 0, 0.7509], ["Cm", "2b", 0.5, 0, 0.0729], ["O", "4c", 0.2374, 0, 0.61], ["O", "4c", 0.2388, 0, 0.892], ["O", "4e", 0.5, 0.2476, 0.9964], ["O", "8f", 0.2395, 0.1377, 0.2433]], "relaxed_in": "r²SCAN", "starting_structure": "a guess, made by putting other elements into another crystal's structure, with its cell estimated from like compounds, by learned potentials and a fit to DFT's volumes"}, "values": {"band_gap_eV": 3.44, "gap_type": "between opposite spins", "valence_top_at": "zone-boundary point k = (0.5, 0, 0)", "conduction_bottom_at": "near k = (0.5, 0.03, 0.57)", "least_direct_gap_eV": 3.92, "least_direct_gap_at": "near k = (0.27, 1, 0)", "band_gap_with_spin_orbit_eV": 3.44}, "ground_state": {"method": "r²SCAN", "program": "dft", "energy_above_hull_meV_per_atom": 2, "band_gap_eV": 1.39, "band_gap_with_spin_orbit_eV": 1.39, "magnetic_order": "ferrimagnetic", "kind_of_order_is_decided_in_this_method": false}, "notes_on_the_results": {"notes": ["The valence top is in the minority spin, and the conduction bottom in the other.", "Spin–orbit coupling doesn't change the gap in r²SCAN on this structure, and so is taken not to change HSE06's.", "The remaining notes are on the crystal's structure and ground state.", "The magnetic order is undecided, since the lowest states are too close to rank with confidence."]}, "run_times": {"this_property": ["HSE06 single point with band energies (18 atoms, 36 k-points, bands at 6 k-points, spin-polarised): 6.8 min on 16 vCPUs (Intel Xeon)."]}}